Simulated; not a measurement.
{"formula": "Na3MnCr3S8", "space_group": "R-3m", "property": "refractive index and optical absorption", "method": {"name": "r²SCAN by independent particles, moved to HSE06's gap, without excitons, local fields, phonons or spin–orbit coupling", "program": "dft", "known_error": "We have no test on magnets, and in our tests on 54 other crystals with direct gaps over 1.2 eV, it missed the refractive index measured below the gap by 3% on average."}, "notes": ["In a magnet one shift for all transitions is crude, and those within an ion's own shell, which colour many such crystals, are missing.", "HSE06 can open a false gap in a magnetic chalcogenide, pnictide or intermetallic compound of V, Cr, Fe, Co or Ni that is really a metal, or make a real gap far too wide: in one of our tests three times the measured one.", "The onsets share the error of HSE06's gap. In our tests on 44 magnetic insulators of 3d metals, HSE06 missed the measured gap, mostly an edge of absorption, by 0.7 eV on average, and was usually too wide.", "Coordinates of k are in the reciprocal axes of the conventional cell.", "The remaining notes are on the crystal's structure and ground state.", "r²SCAN can choose the wrong magnetic order, or give one to a crystal that really has none."], "caution": "Some of these results are doubtful; see the notes after them.", "structure": {"cell": {"a": 7.044, "c": 19.684}, "sites": [["Na", "9d", 0.5, 0, 0.5], ["Mn", "3a", 0, 0, 0], ["Cr", "9e", 0.5, 0, 0], ["S", "6c", 0, 0, 0.2666], ["S", "18h", 0.1645, 0.8355, 0.0653]], "relaxed_in": "r²SCAN", "starting_structure": "a calculated one from the Alexandria database"}, "values": {"refractive_index_at_long_wavelengths": 2.77, "electronic_permittivity": 7.68, "refractive_index_at_589_nm": 3.12, "refractive_index_at_589_nm_by_polarisation": {"across c": 3.31, "along c": 2.7}, "birefringence_at_long_wavelengths": 0.419, "birefringence_at_589_nm": 0.618, "abbe_number": null, "onset_of_direct_absorption_at_1_per_μm_eV": 1.45, "onset_above_band_gap_eV": 0.62, "onset_of_direct_absorption_at_10_per_μm_eV": 2.15, "direct_absorption_at_589_nm_per_μm": 8.7, "efficiency_of_an_ideal_solar_cell_0.5_μm_thick_by_direct_absorption_percent": 15.1}, "ground_state": {"method": "r²SCAN", "program": "dft", "energy_above_hull_meV_per_atom": 0, "magnetic_order": "ferromagnetic", "kind_of_order_is_decided_in_this_method": false}, "notes_on_the_results": {"notes": ["Every transition is moved up by 0.59 eV, which makes the least direct gap 1.40 eV, as in HSE06. The band gap in HSE06 is 0.83 eV, and without phonons nothing is absorbed between the two.", "The transition across r²SCAN's least direct gap, at the zone-boundary point k = (0, 0.5, 1), is weak: its Kane energy 2|p|²/m is 0.15 eV, as a mean over polarisations (0.01 across c and 0.44 along c). The first transition at that point whose mean Kane energy is 1 eV or more lies 1.91 eV higher.", "The polarisations' onsets lie close together: their spread, from where one reaches 1 per μm to where all do, is 0.08 eV.", "Up to 8 eV, the mean ε₂, smoothed by 0.1 eV, has peaks of 3.7 at 2.3 eV, 8.9 at 3.4 eV and 8.2 at 5.0 eV.", "Light of 589 nm lies above the direct gap, so the index there is the real part of a complex one, which we haven't tested and which can change fast with the wavelength. The mean index rises by 0.0654 from 656 to 486 nm, for an Abbe number of 32.6, which doesn't count, since the crystal absorbs at or near those wavelengths.", "Sunlight (AM1.5G) offers 53.0 mA/cm² above the band gap of 0.83 eV, of which a film 500 nm thick on a mirror, with no reflection at its front, absorbs 31.1 by direct transitions. With only the radiative loss of a perfect absorber with that gap, a film's efficiency would be 15.1%. With so indirect a gap a real film also absorbs with a phonon's help, as silicon does, and could be far more efficient.", "The remaining notes are on the crystal's structure and ground state.", "The magnetic order is undecided, since the lowest states are too close to rank with confidence.", "The gap depends on the order: in r²SCAN and on the same k-points, another state, with opposed spins and no net moment, has a gap that is 0.21 eV wider.", "Without a U, the gap in r²SCAN of a compound with moments on an open d shell can be several times too narrow."]}, "run_times": {"this_property": ["HSE06 single point with band energies, 2 runs (15 atoms, 3×3×3 k-mesh, bands at 4 k-points, spin-polarised): 67 to 71 s each on 16 vCPUs (Intel Xeon).", "PBEsol+U single point, 6 runs (15 atoms, 2×2×2 k-mesh, spin-polarised): 9 to 12 s each on 4 vCPUs (Intel Xeon), summing to 67 s.", "PBEsol+U search for the lowest filling of the orbitals (15 atoms, 2×2×2 k-mesh, spin-polarised, light settings): 14 s on 4 vCPUs (Intel Xeon).", "r²SCAN single point with independent-particle optics (15 atoms, 200 k-points, 148 bands, k·p interpolation between the k-points, spin-polarised): 59 s on 16 vCPUs (Intel Xeon).", "r²SCAN single point with independent-particle optics (15 atoms, 200 k-points, 1 k-point for the optics, 41 empty bands, spin-polarised): 36 s on 16 vCPUs (Intel Xeon).", "Together these used 68 vCPU-minutes."]}}